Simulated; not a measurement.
{"formula": "Sr2NdCu2GaO7", "space_group": "Ima2", "property": "relaxed structure and formation energy", "method": {"name": "r²SCAN", "program": "our DFT code", "known_error": "On compounds of trivalent lanthanides with 4f in the core in our tests, it missed measured volumes by 1.5% and five formation enthalpies by 0.1 eV per atom on average. Its competing phases and elements may have used any of our builds. Put on one zero, their energies agreed within 0.13 meV per atom in nine of ten, but about one magnetic run in fifty ended in another state."}, "notes": ["A learned potential took the relaxation's first steps, and DFT finished it. No distortion of lower symmetry was looked for, except any that an order of spins or orbitals brings, so the crystal may be unstable against one.", "The hull is built from a list of measured and predicted phases of these elements, in the same method. Most of those were relaxed by a learned potential and then loosely by DFT, which in a few left the potential's cell as it was.", "A label such as O1 counts that element's sites, in the structure's order.", "Nd is calculated as trivalent, with its 4f electrons held in the core, so their moment and levels are left out. Its PAW file is pslibrary's, regenerated with an added f projector that was set by agreement with VASP.", "Holding 4f in the core leaves false steps in formation energy from one lanthanide to the next. In our tests against measurement, and relative to La₂O₃, the sesquioxides in plain r²SCAN are bound too weakly by 0.4 eV for each Pr, 0.25 for Nd and 0.1 for Sm, and too strongly by up to 0.1 for Tb to Er and 0.2 for Tm. Gd's and Lu's, with 4f in the valence, are 0.15 and 0.2 too weak on that scale. The steps are smaller in alloys. The energy above the hull mostly cancels these steps. A frozen 4f shell overstates the lanthanides' contraction. In our r²SCAN tests against measured cells, insulators' volumes were typically 2% too large with Pr or Nd and 1 to 2% too small with Dy to Tm, against 0.5% too large with Y, La or Lu.", "r²SCAN can choose the wrong magnetic order, or give one to a crystal that really has none."], "caution": "Some of these results are doubtful; see the notes after them.", "values": {"formation_energy_eV_per_atom": -2.329, "energy_above_hull_meV_per_atom": 0, "band_gap_eV": 0.43, "gap_is_direct": false, "least_direct_gap_eV": 1.04, "density_g_per_cm3": 6.04, "volume_Å3_per_atom": 13.29, "magnetic_order_without_4f_moments": "antiferromagnetic", "kind_of_order_is_decided_in_this_method": true, "net_moment_without_4f_moments_μB_per_formula_unit": 0.0, "dimensions_of_bonding": 3, "is_polar": true, "nearest_neighbours_Å": {"Ga–O": 1.83, "Cu–O": 1.94, "Nd–O": 2.45, "Sr–O": 2.46}, "neighbours": {"Sr": "9 O at 2.46 to 3.17 Å [1 more O at 3.76 Å]", "Nd": "8 O at 2.45 to 2.50 Å [NdO₈ cube]", "Cu": "5 O (4 at 1.94 to 1.96 and 1 at 2.36 Å) [CuO₅ square pyramid]", "Ga": "4 O (2 at 1.83, 1 at 1.89 and 1 at 1.90 Å) [GaO₄ tetrahedron, angles 103 to 133°]", "O1": "2 Ga at 1.89 and 1.90 Å (125° apart) and 2 Sr at 2.46 Å", "O2 and O3": "2 Cu at 1.94 to 1.96 Å (167 to 170° apart), 2 Nd at 2.45 to 2.50 Å and 2 Sr at 2.73 to 2.80 Å", "O4": "1 Ga at 1.83 Å, 1 Cu at 2.36 Å and 4 Sr at 2.49 to 3.17 Å"}, "shortest_distances_of_other_pairs_Å": {"Sr–Cu": 3.21, "Nd–Cu": 3.22, "Sr–Ga": 3.35, "Ga–Ga": 3.36, "Cu–Cu": 3.48, "Sr–Nd": 3.51, "Sr–Sr": 3.74, "Nd–Nd": 3.87}, "lowest_mixture_of_other_formulas": [{"formula": "SrCuO2", "space_group": "Cmcm", "share_of_atoms": 0.462, "formation_energy_eV_per_atom": -1.941, "structure_is_from": "the Materials Project"}, {"formula": "Nd3GaO6", "space_group": "Cmc2_1", "share_of_atoms": 0.256, "formation_energy_eV_per_atom": -3.293, "structure_is_from": "the Materials Project"}, {"formula": "Sr3Ga4O9", "space_group": "P-1", "share_of_atoms": 0.205, "formation_energy_eV_per_atom": -2.548, "structure_is_from": "the Materials Project"}, {"formula": "CuO", "space_group": "C2/c", "share_of_atoms": 0.077, "formation_energy_eV_per_atom": -0.771, "structure_is_from": "the Materials Project"}], "energy_above_that_mixture_meV_per_atom": -7}, "structure": {"cell": {"a": 23.022, "b": 5.535, "c": 5.424}, "sites": [["Sr", "8c", 0.1524, 0.0174, 0], ["Nd", "4a", 0, 0, 0.0033], ["Cu", "8c", 0.0756, 0.501, 0.0037], ["Ga", "4b", 0.25, 0.5705, 0.9637], ["O", "4b", 0.25, 0.6233, 0.6179], ["O", "8c", 0.0661, 0.2481, 0.2522], ["O", "8c", 0.0686, 0.7505, 0.7544], ["O", "8c", 0.1771, 0.046, 0.5275]], "relaxed_in": "r²SCAN", "before_relaxation": {"source": "a calculated one from the Materials Project", "space_group": "Ima2", "cell": {"a": 23.287, "b": 5.589, "c": 5.469}, "sites": [["Sr", "8c", 0.1526, 0.0191, 0], ["Nd", "4a", 0, 0, 0.0012], ["Cu", "8c", 0.0752, 0.5013, 0.002], ["Ga", "4b", 0.25, 0.5708, 0.9679], ["O", "4b", 0.25, 0.6199, 0.6194], ["O", "8c", 0.0653, 0.2482, 0.251], ["O", "8c", 0.0676, 0.7496, 0.7517], ["O", "8c", 0.1775, 0.0468, 0.5341]]}}, "notes_on_the_results": {"notes": ["Through its 9 O, Sr shares faces with 4 Sr, 1 Nd and 4 Cu, edges with 2 Ga, and corners with 5 Sr, 4 Nd and 2 Ga. Through its 8 O, Nd shares faces with 2 Sr, edges with 4 Nd and 8 Cu, and corners with 8 Sr. Through its 5 O, Cu shares faces with 4 Sr, edges with 4 Nd, and corners with 4 Cu (Cu–O–Cu 167 to 170°) and 1 Ga. Through its 4 O, Ga shares edges with 4 Sr, and corners with 4 Sr, 2 Cu and 2 Ga (Ga–O–Ga 125°).", "The formation energy is relative to fcc Sr (ferromagnetic in r²SCAN, unlike the real metal; the moments lower that metal by about 8 meV per Sr atom), double hcp Nd, fcc Cu, α-Ga and O₂ molecules.", "No other structure of this formula was found to lie lower.", "The relaxed crystal is itself among the listed phases, one from the Materials Project, and the Materials Project or the COD lists a sample in its space group.", "The band gap is indirect, from the zone-boundary point k = (0.5, 0.5, 0) to the zone-boundary point k = (0, 0.5, 0.5). The least direct gap lies at the zone-boundary point k = (0, 0.5, 0.5). Here k is in the reciprocal axes of the conventional cell.", "Without a U, the gap in r²SCAN of a compound with moments on an open d shell can be several times too narrow."]}, "run_times": {"relaxation_and_ground_state": ["The learned potential PET-OMat, first guess at the structure, which DFT may not use (26 atoms): 8 s on 4 vCPUs (AMD EPYC).", "Our DFT code, r²SCAN single point, 4 runs (26 atoms): from 40 s (72 k-points, light settings) to 57 s (25 k-points, spin-polarised) on 4 vCPUs (AMD EPYC), summing to 3.2 min.", "Our DFT code, r²SCAN single point, 15 runs (spin-polarised): from 22 s (26 atoms, 72 k-points, light settings) to 2.0 min (26 atoms, 243 k-points) on 16 vCPUs (AMD EPYC), summing to 17 min.", "Our DFT code, r²SCAN relaxation, 4 runs (26 atoms, spin-polarised, 6 steps): from 69 s (147 k-points) to 86 s (64 k-points) on 16 vCPUs (AMD EPYC), summing to 5.1 min.", "Our DFT code, r²SCAN single point (26 atoms, 72 k-points, spin-polarised, light settings): 92 s on 16 vCPUs (AMD EPYC).", "Our DFT code, r²SCAN single point with band energies, 6 runs (26 atoms, 147 k-points, spin-polarised): from 60 s (bands at 15 k-points) to 2.4 min (bands at 155 k-points) on 16 vCPUs (AMD EPYC), summing to 8.9 min.", "Together these used 8.8 vCPU-hours."]}}